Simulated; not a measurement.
{"formula": "NaTlHfF6", "space_group": "P-31c", "property": "spin–orbit splittings at the band edges", "method": {"name": "r²SCAN with spin–orbit coupling", "program": "dft", "known_error": "In our tests on 11 semiconductors with no atom heavier than tellurium, r²SCAN's split-off energies were typically 5% under the measured ones (in Carrier and Wei, arXiv:cond-mat/0403409), while its gaps are usually too narrow, and its spin splittings have had only one test against measurement (Sakano et al., arXiv:1205.3005)."}, "notes": ["The bands, and so the gap, were made self-consistent with spin–orbit coupling, with no atom moved.", "The crystal has an inversion, which with time reversal keeps every level twofold, so no band's spins are split.", "The remaining notes are on the crystal's structure and ground state.", "The gap of a halide in r²SCAN is typically 25 to 35% too narrow, by our tests.", "With spin–orbit coupling a gap in r²SCAN is usually too narrow, so it needn't be nearer the real one than the gap without."], "values": {"r²SCAN_gap_without_the_coupling_eV": 5.93, "r²SCAN_gap_with_the_coupling_eV": 5.65, "valence_top_at": "Γ", "conduction_bottom_at": "Γ", "valence_spin_splitting_meV": 0, "valence_spin_splitting_coefficient_α_eV_Å": 0, "conduction_spin_splitting_meV": 0, "conduction_spin_splitting_coefficient_α_eV_Å": 0}, "structure": {"cell": {"a": 5.847, "c": 11.385}, "sites": [["Na", "2c", "1/3", "2/3", 0.25], ["Tl", "2b", 0, 0, 0], ["Hf", "2d", "2/3", "1/3", 0.25], ["F", "12i", 0.0366, 0.3973, 0.6512]], "relaxed_in": "r²SCAN", "starting_structure": "a calculated one from the Alexandria database"}, "ground_state": {"method": "r²SCAN", "program": "dft", "energy_above_hull_meV_per_atom": 36, "magnetic_order": "none"}, "notes_on_the_results": {"notes": ["Without the coupling, neither edge is a threefold level that lies clear of the other bands, so no split-off energy is given."]}, "run_times": {"this_property": ["r²SCAN+SOC single point with band energies (18 atoms, 32 k-points, with a search for the band edges over many further k-points): 15 s on 16 vCPUs (Intel Xeon)."]}}